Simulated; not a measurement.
{"formula": "BaCa2In6O12", "space_group": "P-6", "property": "dielectric response", "method": {"name": "r²SCAN perturbation theory, at 0 K", "program": "dft", "known_error": "In our tests against measurements, in r²SCAN, electronic permittivities of main-group and closed-shell compounds were typically 4% too high (65 crystals), and static ones under 20 were 4% off (85, mostly measured at room temperature)."}, "notes": ["The indices and the reflectance, at normal incidence, hold well below the gap and above the vibrations, and the polarisability is by Clausius and Mossotti's relation. A single permittivity is a mean over directions, and the single index and the reflectance follow from the mean electronic permittivity. The principal indices are listed lowest first, and the birefringence is their spread.", "Tensors have x along a and y in the plane of a and b, and a Born tensor is that of the atom at its site's listed position, with a row for each direction of the field. An element's sites are numbered in the structure's order.", "The listed frequencies are harmonic, at Γ and transverse, with each degenerate set given once. Stability away from Γ wasn't calculated.", "The static permittivity is for a cell that keeps its shape, so it leaves out any part from a piezoelectric strain.", "The remaining notes are on the crystal's structure and ground state.", "The gap in r²SCAN is typically 20 to 30% too narrow, by our tests."], "values": {"static_permittivity": 15.9, "electronic_permittivity": 4.23, "ionic_permittivity": 11.6, "refractive_index": 2.06, "principal_refractive_indices": [2.048, 2.048, 2.075], "birefringence": 0.028, "reflectance_below_the_gap": 0.12, "electronic_polarisability_Å3_per_formula_unit": 34.2, "static_permittivity_tensor": [[16.3, 0, 0], [0, 16.3, 0], [0, 0, 15.0]], "electronic_permittivity_tensor": [[4.19, 0, 0], [0, 4.19, 0], [0, 0, 4.31]], "born_charges_e": [{"site": "Ba", "mean": 2.76, "tensor": [[3.11, 0.1, 0], [-0.1, 3.11, 0], [0, 0, 2.07]]}, {"site": "Ca1", "mean": 2.51, "tensor": [[2.46, -0.02, 0], [0.02, 2.46, 0], [0, 0, 2.59]]}, {"site": "Ca2", "mean": 2.48, "tensor": [[2.38, 0.01, 0], [-0.01, 2.38, 0], [0, 0, 2.68]]}, {"site": "In1", "mean": 3.28, "tensor": [[3.16, -0.21, 0], [-0.22, 3.21, 0], [0, 0, 3.46]]}, {"site": "In2", "mean": 3.26, "tensor": [[2.97, 0.08, 0], [0.16, 3.34, 0], [0, 0, 3.47]]}, {"site": "O1", "mean": -2.29, "tensor": [[-2.12, -0.2, 0], [-0.21, -2.59, 0], [0, 0, -2.17]]}, {"site": "O2", "mean": -2.27, "tensor": [[-2.2, -0.03, 0], [-0.04, -2.15, 0], [0, 0, -2.45]]}, {"site": "O3", "mean": -2.24, "tensor": [[-2.1, 0.01, 0], [0, -2.21, 0], [0, 0, -2.42]]}, {"site": "O4", "mean": -2.32, "tensor": [[-2.26, 0.29, 0], [0.32, -2.36, 0], [0, 0, -2.34]]}], "infrared_active_frequencies_cm-1": [47, 81, 116, 126, 135, 146, 149, 186, 220, 251, 277, 282, 302, 340, 350, 364, 383, 439, 446, 492, 550, 612], "permittivity_that_each_adds": [0.66, 0.45, 0.0, 0.53, 2.19, 0.0, 0.02, 0.19, 0.06, 0.88, 0.57, 0.95, 1.93, 0.2, 1.68, 0.65, 0.03, 0.09, 0.52, 0.01, 0.02, 0.01], "other_optical_frequencies_cm-1": [91, 99, 105, 109, 191, 203, 228, 284, 340, 360, 373, 382, 396, 432, 465, 518, 531, 595], "highest_polar_longitudinal_frequency_cm-1": 618}, "structure": {"cell": {"a": 9.907, "c": 3.249}, "sites": [["Ba", "1a", 0, 0, 0], ["Ca", "1c", "1/3", "2/3", 0], ["Ca", "1f", "2/3", "1/3", 0.5], ["In", "3j", 0.005, 0.353, 0], ["In", "3k", 0.3525, 0.3483, 0.5], ["O", "3j", 0.1126, 0.8019, 0], ["O", "3j", 0.5316, 0.3975, 0], ["O", "3k", 0.1304, 0.5285, 0.5], ["O", "3k", 0.2859, 0.1017, 0.5]], "relaxed_in": "r²SCAN", "starting_structure": "a calculated one from the Alexandria database"}, "ground_state": {"method": "r²SCAN", "program": "dft", "energy_above_hull_meV_per_atom": 0, "magnetic_order": "none"}, "notes_on_the_results": {"notes": ["Of the 11.6 that the ions add to the mean permittivity, 2.19 comes from the vibration at 135 cm⁻¹ (kinetic energy 38% Ba, 28% In and 25% O), 1.93 from that at 302 cm⁻¹ (82% O and 14% Ca) and 1.68 from that at 350 cm⁻¹ (88% O and 10% In). The lowest vibration that adds 0.1 or more is at 47 cm⁻¹ (87% Ba), and adds 0.66. The polar vibrations' mean frequency, weighted by what each adds and taken over inverse squares, is 139 cm⁻¹.", "The lowest optical vibration's kinetic energy is 87% Ba, and the highest one's 94% O."]}, "run_times": {"this_property": ["r²SCAN DFPT Γ-point phonons, permittivity and Born charges with their ground state (21 atoms, 81 k-points, further k-points of its own for the field's response): 3.1 min on 16 vCPUs (Intel Xeon)."]}}